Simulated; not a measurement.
{"material": "amorphous As₄₁Ge₂₈Te₂₄Se₇", "family": "selector and phase-change alloys", "design": {"base": "As", "second": "Ge", "second_percent": 28, "third": "Se", "third_percent": 7, "fourth": "Te", "fourth_percent": 24}, "nominal_atomic_percent": {"As": 41.0, "Ge": 28.0, "Se": 7.0, "Te": 24.0}, "method": "One cell of this glass, which learned potentials quenched from the melt and DFT then relaxed. One cell's values scatter about the glass's. The melts were cooled under a load, which was chosen to bring six trial glasses near their measured densities. So fast a quench leaves more disorder than a real glass has, and the composition may really crystallise or unmix. VASP then calculated the cells in r²SCAN+rVV10 at one k-point, without spin. A cell counts as relaxed if no force is over 0.15 eV/Å. A learned potential proposes how the ions follow a strain or a field, and directions in which it slides are pinned. That can leave one cell's modulus a fifth too high. The moduli are Voigt's averages, an upper bound. Neighbours are counted within 0.4 Å of the sum of their covalent radii but not across four-membered rings, and their means are over the atoms. The mean bond length averages each kind of bond's median. The formation energy is from the elements' crystals and molecules, whose runs had their own cutoff and k-meshes, with no correction. The electrons' responses are plain r²SCAN's. The spectrum is of independent electrons on a finer mesh, with the empty bands raised by HSE06's shift. Tauc's line is fitted where α is 100,000 to 400,000 per cm. The index is at 1550 nm, from that spectrum alone. The index leaves out the defects' absorption, below the Tauc gap or under 0.25 eV in r²SCAN. A nearly gapless cell's index can be a fifth from the others'.", "check_against_measurements": {"summary": "Against measurements on chalcogenide films and glasses, this method's mean error, and its root-mean-square error in a change, were: density 3% low and 4% (32 cases, and 1 with no value); Young's modulus 14% low and 20% (32 cases); index 7% high and 11% (18 cases); dielectric constant κ 4% high and 24% (8 cases, and 2 with no value); Tauc gap 22% low and 29% (27 cases). Over amorphous materials of all sorts, they were 1% high and 2% for 50 bond lengths, and 1% high and 13% for 53 coordination numbers. Between like materials the Tauc gap did no better than predicting no change. There were too few cases to judge dielectric constant κ. No formation energy or thermal conductivity was compared.", "properties": {"density": {"bar": "met", "least_change_taken_as_resolved": "10%"}, "Young's modulus": {"bar": "missed, with an error in a change of 20%, against a bar of 13% and 44% for predicting no change", "least_change_taken_as_resolved": "22%"}, "refractive index": {"bar": "missed, with an error in a change of 11%, against a bar of 3.5% and 22% for predicting no change", "least_change_taken_as_resolved": "13%"}, "mean bond length": {"bar": "missed, with an error in a change of 2.7% among films, against a bar of 2% and 22% for predicting no change", "least_change_taken_as_resolved": "4%"}, "mean coordination number": {"bar": "missed, with an error in a change of 13% (15% among films), against a bar of 10% and 69% for predicting no change", "least_change_taken_as_resolved": "17%"}}, "failed": {"Tauc gap, between like materials": "an error in a change of 29%, against a bar of 9% and 24% for predicting no change"}}, "atoms_in_the_cell": {"As": 40, "Ge": 27, "Se": 7, "Te": 23}, "density_g_per_cm3": 5.138, "youngs_modulus_gpa": 28.831, "mean_coordination": 2.99, "mean_bond_length_angstrom": 2.553, "formation_energy_ev_per_atom": 0.068, "refractive_index": 4.339, "tauc_gap_ev": 0.472, "bulk_modulus_gpa": 20.687, "shear_modulus_gpa": 11.371, "hse06_gap_between_levels_at_gamma_ev": 0.569, "failures": ["It gave no response to a field. Its ε∞ was very uneven or far too large, as a level in the gap can make it, and is left out."], "structure_from_the_learned_potential": {"cubic_cell_side_angstrom": 13.946, "positions_angstrom": {"As": [[12.364, 10.234, 13.134], [7.896, 8.319, 5.399], [13.877, 4.543, 2.76], [8.347, 10.664, 6.086], [2.884, 10.367, 5.609], [3.614, 12.345, 4.337], [10.347, 13.097, 11.774], [13.787, 11.576, 4.734], [9.981, 8.291, 4.038], [6.248, 3.321, 12.47], [11.055, 6.282, 13.665], [13.482, 7.87, 10.77], [13.87, 8.688, 6.961], [8.119, 9.908, 8.422], [12.777, 4.159, 10.421], [1.356, 12.057, 6.642], [7.249, 11.888, 9.61], [12.473, 11.972, 0.975], [1.014, 2.99, 10.769], [9.477, 9.533, 2.004], [5.997, 0.168, 1.403], [4.919, 10.233, 7.009], [13.557, 5.948, 4.702], [9.938, 3.067, 12.746], [2.047, 10.072, 9.699], [11.084, 2.371, 0.904], [2.048, 11.418, 11.785], [0.497, 3.402, 6.703], [2.456, 4.917, 6.326], [1.791, 1.542, 5.6], [1.219, 5.789, 13.288], [10.687, 10.257, 5.409], [13.207, 2.206, 13.597], [0.641, 1.807, 8.662], [5.444, 10.637, 10.767], [0.094, 10.774, 8.348], [11.897, 2.146, 11.508], [0.876, 9.794, 13.302], [2.894, 1.391, 7.826], [1.702, 7.856, 12.011]], "Ge": [[5.756, 8.256, 10.094], [3.66, 3.732, 8.069], [11.625, 4.678, 1.631], [11.678, 2.785, 6.605], [1.592, 11.997, 2.971], [8.514, 0.206, 7.691], [0.716, 6.536, 1.595], [10.178, 7.684, 10.899], [6.028, 2.778, 5.19], [12.993, 5.887, 12.185], [3.982, 11.387, 8.952], [10.054, 1.604, 3.652], [8.757, 1.025, 12.072], [5.258, 11.195, 2.932], [12.097, 13.368, 5.152], [11.458, 4.958, 5.302], [7.231, 8.731, 1.041], [8.283, 11.809, 11.844], [2.175, 9.952, 1.533], [11.383, 8.546, 0.781], [6.952, 13.585, 13.106], [6.689, 5.711, 12.181], [6.083, 4.374, 1.786], [13.76, 13.763, 13.775], [4.816, 13.813, 8.645], [11.437, 8.7, 7.099], [5.471, 2.074, 10.302]], "Se": [[12.563, 1.704, 4.469], [10.199, 13.031, 3.78], [4.854, 7.226, 12.097], [3.274, 3.265, 4.694], [9.975, 4.936, 3.351], [7.985, 1.81, 9.907], [7.164, 12.582, 2.851]], "Te": [[2.948, 4.709, 10.37], [4.666, 0.075, 12.03], [11.4, 13.216, 7.608], [2.969, 7.54, 2.375], [4.579, 7.731, 7.809], [0.186, 13.13, 11.258], [10.633, 9.899, 9.32], [5.826, 5.352, 4.138], [8.95, 2.373, 6.097], [7.844, 6.021, 0.637], [13.209, 8.476, 2.662], [10.125, 12.963, 0.466], [0.458, 6.73, 8.577], [4.216, 3.868, 0.061], [10.264, 6.389, 7.183], [4.445, 10.874, 0.486], [6.138, 4.009, 7.613], [8.763, 9.316, 12.527], [7.892, 6.522, 9.941], [6.009, 13.671, 6.321], [1.859, 0.111, 1.405], [5.931, 8.745, 3.666], [7.613, 2.198, 1.951]]}}, "structure_relaxed_by_dft": {"cubic_cell_side_angstrom": 13.975, "positions_angstrom": {"As": [[12.367, 10.334, 13.074], [7.911, 8.281, 5.432], [13.917, 4.635, 2.783], [8.343, 10.63, 6.157], [2.809, 10.406, 5.648], [3.638, 12.394, 4.421], [10.414, 13.091, 11.754], [13.867, 11.705, 4.772], [10.016, 8.296, 4.068], [6.228, 3.324, 12.545], [11.064, 6.383, 13.669], [13.56, 7.848, 10.7], [13.83, 8.727, 6.958], [8.093, 9.904, 8.539], [12.71, 4.187, 10.358], [1.336, 12.115, 6.752], [7.207, 11.949, 9.648], [12.631, 12.038, 0.904], [0.961, 3.065, 10.766], [9.506, 9.589, 2.057], [6.011, 0.064, 1.368], [4.918, 10.216, 6.963], [13.571, 6.124, 4.65], [9.977, 3.054, 12.853], [2.015, 10.066, 9.697], [11.226, 2.447, 0.941], [2.051, 11.437, 11.759], [0.485, 3.375, 6.734], [2.445, 4.871, 6.043], [1.639, 1.517, 5.535], [1.188, 5.812, 13.24], [10.7, 10.248, 5.512], [13.313, 2.301, 13.58], [0.703, 1.802, 8.663], [5.369, 10.714, 10.78], [0.046, 10.772, 8.386], [11.908, 2.174, 11.547], [0.832, 9.821, 13.248], [2.931, 1.403, 7.721], [1.72, 7.889, 11.967]], "Ge": [[6.047, 8.316, 10.137], [3.668, 3.788, 7.881], [11.674, 4.79, 1.642], [11.782, 2.896, 6.6], [1.627, 12.135, 3.003], [8.551, 0.116, 7.875], [0.694, 6.586, 1.532], [10.158, 7.8, 11.226], [6.305, 2.603, 5.348], [12.993, 5.888, 12.146], [3.97, 11.384, 8.909], [10.038, 1.542, 3.618], [8.796, 1.004, 12.105], [5.234, 11.156, 3.001], [12.152, 13.436, 5.137], [11.51, 5.045, 5.306], [7.206, 8.746, 1.213], [8.331, 11.82, 11.832], [1.926, 9.975, 1.591], [11.434, 8.652, 0.768], [6.978, 13.57, 13.101], [6.716, 5.696, 12.295], [6.025, 4.372, 1.894], [13.917, 13.894, 13.784], [4.778, 13.859, 8.685], [11.396, 8.673, 7.218], [5.437, 2.074, 10.389]], "Se": [[12.533, 1.774, 4.431], [10.332, 12.991, 3.69], [4.945, 7.25, 12.102], [3.059, 3.143, 4.42], [10.009, 4.903, 3.389], [7.987, 1.871, 10.003], [7.211, 12.458, 2.737]], "Te": [[2.969, 4.655, 10.27], [4.69, 13.913, 11.958], [11.328, 13.218, 7.566], [3.04, 7.589, 2.043], [4.771, 7.726, 7.814], [0.336, 13.314, 11.237], [10.583, 9.922, 9.428], [5.731, 5.299, 4.258], [8.989, 2.218, 6.143], [7.824, 6.035, 0.758], [13.287, 8.635, 2.676], [10.283, 13.023, 0.44], [0.531, 6.756, 8.501], [4.194, 3.843, 0.1], [10.274, 6.327, 7.264], [4.324, 10.943, 0.583], [6.214, 3.962, 7.761], [8.367, 9.322, 12.555], [8.19, 6.239, 10.157], [6.095, 13.706, 6.395], [1.93, 0.253, 1.449], [5.836, 8.675, 3.811], [7.575, 2.177, 1.989]]}}, "run_times": ["melt and quench on a learned NEP in LAMMPS, and an anneal on PET-MAD-S 1.6, 6 runs (97 to 103 atoms): 899 to 1,317 s each on 4 vCPUs (AMD EPYC).", "r²SCAN+rVV10 relaxation in VASP, 6 runs (97 to 103 atoms): 510 to 1,717 s each on 16 vCPUs (AMD EPYC).", "r²SCAN response to a field in VASP, 3 runs (97 to 103 atoms): 1,983 to 5,047 s each on 16 vCPUs (AMD EPYC, Intel Xeon).", "r²SCAN+rVV10 force constants in VASP (97 atoms): 632 s on 16 vCPUs (AMD EPYC).", "r²SCAN+rVV10 elastic constants in VASP, 6 runs (97 to 103 atoms): 623 to 1,215 s each on 16 vCPUs (AMD EPYC, Intel Xeon).", "HSE06 levels in VASP, 4 runs (97 to 103 atoms): 201 to 217 s each on 16 vCPUs (AMD EPYC, Intel Xeon).", "r²SCAN optical spectrum in VASP, 4 runs (97 to 103 atoms): 295 to 524 s each on 16 vCPUs (AMD EPYC, Intel Xeon).", "r²SCAN response to a field in VASP, with no result: 3,492 s on 16 vCPUs (Intel Xeon)."]}